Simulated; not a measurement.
{"formula": "CsRbPtS2", "space_group": "Imm2", "property": "electric field gradients and quadrupole couplings", "method": {"name": "r²SCAN+rVV10", "program": "dft", "known_error": "In our tests on 74 crystals, 83 quadrupole couplings of various elements lay typically 10% from the measured ones, and within 25% four times in five, though small ones can be far off."}, "notes": ["The gradients are for atoms at rest. Vzz is the tensor's principal value of largest size. A coupling is the size of eQVzz/h, for the isotope's tabulated quadrupole moment Q (Stone, IAEA, INDC(NDS)-0833, 2021).", "Spin–orbit coupling is left out, which can move the gradients at and beside Pt. In our tests it moved some heavy elements' by next to nothing, and Bi's in Bi₂Se₃ by over half.", "The remaining notes are on the crystal's structure and ground state.", "The gap in r²SCAN+rVV10 is typically 20 to 30% too narrow, by our tests."], "caution": "Some of these results are doubtful; see the notes after them.", "structure": {"cell": {"a": 3.664, "b": 7.371, "c": 10.079}, "sites": [["Cs", "2a", 0, 0, 0], ["Rb", "2a", 0, 0, 0.3828], ["Pt", "2b", 0, 0.5, 0.1888], ["S", "4d", 0, 0.206, 0.6892]], "relaxed_in": "r²SCAN+rVV10", "starting_structure": "a calculated one from the Open Quantum Materials Database"}, "values": {"sites": {"Cs": {"Vzz_1e21_V_per_m2": 7.85, "asymmetry": 0.79, "isotope": "133Cs", "quadrupole_coupling_size_MHz": 0.651, "highest_NQR_line_MHz": 0.13}, "Rb": {"Vzz_1e21_V_per_m2": 4.21, "asymmetry": 0.96, "Vzz_axis": "along a (towards a neighbouring Rb)", "isotope": "87Rb", "quadrupole_coupling_size_MHz": 13.6, "highest_NQR_line_MHz": 7.77}, "Pt": {"Vzz_1e21_V_per_m2": null}, "S": {"Vzz_1e21_V_per_m2": -10.9, "asymmetry": 0.6, "isotope": "33S", "quadrupole_coupling_size_MHz": 18.4, "highest_NQR_line_MHz": 9.72}}}, "ground_state": {"method": "r²SCAN+rVV10", "program": "dft", "energy_above_hull_meV_per_atom": 10, "magnetic_order": "none"}, "notes_on_the_results": {"notes": ["In 10²¹ V/m², Vzz comes out as −10.6 (asymmetry 0.86) at Pt. That isn't given as a value, since it's what is left of large parts that cancel, on which our codes have disagreed.", "Where the asymmetry is near 1, Vzz's sign and axis say little."]}, "run_times": {"this_property": ["r²SCAN+rVV10 single point with electric field gradients (5 atoms, 288 k-points): 26 s on 4 vCPUs (Intel Xeon)."]}}